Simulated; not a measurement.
{"formula": "Zr2Te", "space_group": "Pnma", "property": "surface energy and work function", "of": {"face": "(0 0 1)", "termination": "half a plane of Zr, with Te at 0.34 Å beneath it as cut"}, "method": {"name": "r²SCAN on a slab", "program": "dft", "known_error": "In our r²SCAN tests, work functions were 0.2 eV too low on average and up to 0.7 (37 faces of 16 crystals), and five elements' mean surface energies within 21% of measurement; compounds' are untested."}, "notes": ["The surface stress is rough: in our test on one face of a metal, it went from 0.8 to 1.9 N/m with the mesh and the thickness.", "The cut leaves half of one plane on each side, and a face that ends in a whole plane can have very different values.", "The cut breaks 20.7 Zr–Te (2.89 to 3.17 Å) and 20.7 Zr–Zr (3.22 to 3.78 Å) bonds per nm², for the two new faces together.", "The slab is bare and stoichiometric. A learned potential (PET-OMat) chose its cut and starting positions, from which r²SCAN relaxed it. A reconstruction may have been missed, and no other thickness was tried.", "The values leave out spin–orbit coupling."], "values": {"surface_energy_J_per_m2": 1.3, "work_function_eV": 3.82, "tensile_surface_stress_averaged_over_directions_N_per_m": 1.4, "outer_atoms_move_out_from_slab_middle_A": {"Zr": -0.46}}, "structure": {"cell": {"a": 20.027, "b": 3.863, "c": 10.722}, "sites": [["Zr", "4c", 0.0154, 0.25, 0.1089], ["Zr", "4c", 0.1043, 0.25, 0.8533], ["Zr", "4c", 0.1586, 0.25, 0.5425], ["Zr", "4c", 0.276, 0.25, 0.2487], ["Zr", "4c", 0.3545, 0.25, 0.5788], ["Zr", "4c", 0.4673, 0.25, 0.8891], ["Te", "4c", 0.1306, 0.25, 0.2808], ["Te", "4c", 0.2395, 0.25, 0.9636], ["Te", "4c", 0.4271, 0.25, 0.1617]], "relaxed_in": "r²SCAN", "starting_structure": "a calculated one from the Materials Project", "slab": {"atoms": 36, "thickness_A": 10.7, "surface_cell": {"a": 3.86, "b": 20.03, "gamma": 90.0}}}, "ground_state": {"method": "r²SCAN", "program": "dft", "energy_above_hull_meV_per_atom": 1, "magnetic_order": "none"}, "notes_on_the_results": {"notes": ["Another cut of this face gives 1.28 J/m², as the mean of its two sides."]}, "run_times": {"this_property": ["The learned potential PET-OMat, first guess at the structure, which DFT may not use (36 atoms): 10 s on 4 vCPUs (AMD EPYC).", "The learned potential PET-OMat, screening and relaxations of candidate slabs, 4 runs: from 45 s (at most 112 atoms, 1 face) to 5.9 min (at most 112 atoms, 12 faces) on 16 vCPUs (AMD EPYC), summing to 10 min.", "r²SCAN relaxation in a fixed cell, 5 runs (cell with vacuum): from 83 s (36 atoms, 40 k-points, 5 steps) to 3.8 min (72 atoms, 20 k-points, 7 steps) on 16 vCPUs (AMD EPYC), summing to 12 min.", "r²SCAN single point, 8 runs: from 68 s (36 atoms, 42 k-points, cell with vacuum) to 2.5 min (72 atoms, 42 k-points, cell with vacuum) on 16 vCPUs (AMD EPYC), summing to 12 min.", "Together these used 9.2 vCPU-hours.", "These runs were for 5 cuts of its faces together."]}}